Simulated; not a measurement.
{"fragment": "Al(CH3)3", "formula": "AlC3H9", "covered_by": "F*, 24 in the cell, or 17.5 a nm²", "face": "γ-TiAl(110)", "about": "Part of a network of reactions for the thermal atomic layer deposition of TiAl on itself. The slab was cut from the crystal at rev-vdW-DF2's lattice (a = 2.808, c = 4.064 Å), and is 8.4 Å thick, with its lowest 57% of atoms held and Al outermost. Its indices are those of the usual four-atom cell, whose a is √2 times that one. In rev-vdW-DF2 it had the lowest surface energy, by only 1 to 3%, of 8 endings of 5 low-index faces that aren't polar, each in its smallest cell, at chemical potentials midway between those of the film's equilibria with its two neighbouring solids. In rev-vdW-DF2's tests of this slab with Cl, CO and an adatom, a finer k-mesh than the energies' moved an energy of adsorption by up to 0.02 eV (1.3%), a wider cell (where the site was the same) by 0.02 eV (1.4%), and more held layers by 0.09 eV (6.0%), where the percentages are of those energies' mean size. The film is taken to be this form of the crystal, though it may grow in another, or be amorphous. The clean slab has no moment in rev-vdW-DF2, but r²SCAN+rVV10 has a magnetic state that is 5 meV an atom lower, which isn't used.", "method": "Plane-wave PAW DFT in our DFT code. rev-vdW-DF2 made the structures and vibrations, from starts that learned potentials proposed, and r²SCAN+rVV10, optB88-vdW and RPBE are single points on those structures. optB88-vdW is close kin to rev-vdW-DF2, so their agreement shows little. RPBE has no dispersion, so it binds large fragments too weakly, to the slab and to each other. A star marks what is adsorbed. Energies are electronic, with no zero-point energy unless they say so. PET-MAD ran with D3 dispersion. The slab is Al48Ti36, with its lowest 48 atoms held, in a cell of 1.37 nm² by 27.5 Å, with a dipole correction. Its k-mesh is 2×2 shifted for structures and 3×3 for energies, which are extrapolated from a Gaussian smearing of 0.2 eV. Each energy had a search for lower electronic states. rev-vdW-DF2's also tested for a magnet, and the other methods have spin only where it found one. In a bond or a structure the slab's atoms are marked (s) and the layer's (l), and z is from the slab's highest atom under the layer alone. Atoms count as bonded within 1.22 times the sum of their covalent radii plus 0.1 Å, and hollows of different stacking aren't told apart. Wavenumbers are with the slab held still, so by the reduced mass the stretch of a bond to one of its atoms is too low, by up to about half where that atom is much the lighter. The layer is held still too, so the stretch of a heavy atom's bond to one of its light atoms can be several times too low. The layer's copies are spectators, and whatever the equation names is added to them. Every structure has that same count, which stay whole on the slab but are arranged anew, and its energy is taken against the layer alone, as its own search arranged it, which needn't be the lowest way. What is added can squeeze the spectators into the rest of a small cell, which can cost more than on a wide face at this coverage. Only a metal atom that is added, bare or in a complex, may bond to spectators, and not if one of its ligands is their like. Any other bond to one counts as another species, and so as another step. Whether such a layer would form, or last at a process's temperature, isn't tested here.", "the_layer_alone_in_rev-vdW-DF2": {"copies_by_their_bonds": {"F to 2 Al": 16, "F to 1 Al and 2 Ti": 8}, "copies_under_a_slab_atom": 2, "it_rebuilds_the_face": "It moves atoms of the slab by up to about 1.3 Å."}, "known_errors": ["Against 9 binding energies of H, O and small molecules on Ru, Rh and Ir, derived from measurements, the mean absolute error was 0.33 eV (29% of the mean size) in rev-vdW-DF2, 0.49 (43%) in r²SCAN+rVV10, 0.33 (29%) in optB88-vdW and 0.29 (25%) in RPBE. In rev-vdW-DF2, all of them were too strong. RPBE's error is mostly that of NH₃ and two alkanes, which it binds too weakly or not at all. In rev-vdW-DF2, 7 differences between them of over 0.2 eV (0.61 on average) were 25% off, and 100% had the right sign. So rev-vdW-DF2 missed our pass mark (0.2 eV and 25%, with differences under 50% off and 85% right in sign). Trends between faces are barely tested. No measured case had a halogen, a precursor or a large ligand, or was on Mo or a compound.", "In all 26 whole reactions that were checked against tabulated enthalpies (of metal halides, carbonyls and RuO₄), all four methods put the way from the gaseous precursor to the film too far uphill, by a mean 1.6 to 1.9 eV a molecule (47% to 57% of the mean size). Their spread doesn't show this error, and how it's shared among the steps is unknown.", "That check is of clean faces. Among spectators only two values were checked, water's binding among O on Ru and CO's barrier to burning among O on Rh (with 0.44 of a layer, against the measured 0.5), and the mean absolute error was 0.18 eV (20% of the mean size) in rev-vdW-DF2, 0.33 (37%) in r²SCAN+rVV10, 0.18 (21%) in optB88-vdW and 0.27 (30%) in RPBE. These are too few for a pass.", "A lower arrangement may exist. A fragment that is no step's reactant has seldom had such a start.", "Of 161 random states and tops on covered faces, a search twice as long from another seed found one lower by over 0.1 eV for 29 (18%), by 1.12 eV at most, and only a higher one for 25. It found one for 1 of the 2 that had none.", "In 14 random cases with no spin in the narrower cells, VASP's r²SCAN+rVV10 gave the saddles' heights over their two ends within 0.008 eV of this program's on average (1.0% of their mean size), and 0.04 eV at worst."], "search": "The learned potential PET-MAD relaxed 112 starts, and then 96 changes to the lowest. The starts brought the free molecule down onto the layer or into a hole in it, or took its poses from the clean face, so a lower form may lie behind a barrier. Some were set aside, as one of the slab's atoms left its site (38 starts); it broke up (9 starts). Another learned potential relaxed the lowest again. DFT relaxed 7 of the proposed structures.", "reaction": "Al(CH3)3(g) → Al(CH3)3*", "its_energy_eV": {"covered": {"rev-vdW-DF2": -0.79, "r²SCAN+rVV10": -0.9, "optB88-vdW": -1.05, "RPBE": -0.3, "range": "0.75 eV, 99% of their mean size (0.26 eV without RPBE)", "signs": "agree"}, "clean": {"rev-vdW-DF2": -0.98, "r²SCAN+rVV10": -1.2, "optB88-vdW": -0.94, "RPBE": -0.14}}, "rise_from_the_clean_face_eV": {"rev-vdW-DF2": 0.19, "r²SCAN+rVV10": 0.3, "optB88-vdW": -0.11, "RPBE": -0.16, "range": "0.46 eV, 242% of their mean size (0.41 eV without RPBE)", "signs": "differ"}, "in_rev-vdW-DF2": {"bonded": "no bond to the slab; Al to a spectator's F", "bonded_on_the_clean_face": "Al to 4 Al and 1 Ti; C to 1 Al (×2)", "bonds_to_the_slab_Å": "none, and the nearest contact is 3.16 Å", "own_bonds_Å": {"Al1–C2": 2.0, "Al1–C6": 1.98, "Al1–C10": 1.97}, "bader_charge_e": 0.05, "bader_charges_e": {"Al1": 2.33, "C2": -0.67, "C6": -0.69, "C10": -0.69}, "work_function_eV": {"the_layer_alone": 4.82, "with_it": 5.53}, "wavenumbers_cm-1": "40 44 55 104 105 114 126 140 158 177 211 215 504 550 559 574 609 620 685 716 719 1171 1184 1187 1403 1405 1408 1410 1412 1414 2904 2916 2920 2963 2977 2982 2988 2989 2997", "to_the_nearest_spectators_Å": ["Al1–F(l) 2.02", "H5–F(l) 2.55", "H5–F(l) 2.72"], "structure_Å": "Al1 0.00 0.00 3.56; C2 0.33 1.82 2.80; H3 -0.33 2.58 3.25; H4 1.36 2.15 2.96; H5 0.14 1.87 1.71; C6 -1.87 -0.59 3.79; H7 -2.19 -0.49 4.84; H8 -1.99 -1.66 3.53; H9 -2.60 -0.03 3.18; C10 1.39 -0.73 4.76; H11 1.36 -0.24 5.75; H12 1.27 -1.81 4.94; H13 2.40 -0.57 4.36; F(l) 0.48 -1.03 1.89; F(l) -1.87 2.98 0.60; F(l) -0.65 1.44 -0.85"}, "notes": ["Al(CH3)3* is bound differently on the clean face (Al to 4 Al and 1 Ti; C to 1 Al (×2)), so the two faces' values are of unlike states."], "doubts": ["Some of these results are doubtful; see the notes after them."], "notes_on_the_results": {"doubts": ["Al(CH3)3*, with the layer, moves an atom of the slab by about 1.63 Å, so it doesn't simply lie on the face as that was cut.", "In rev-vdW-DF2 1 of 7 starts of Al(CH3)3* didn't stay as they were. The lowest of those moved an atom of the surface by 1.9 Å, 0.22 eV above the given state.", "In rev-vdW-DF2 2 of 5 starts of Al(CH3)3* on the clean face didn't stay as they were. The lowest of those became Al(CH3)* + 2 CH3*, 0.21 eV below the given state, which may be short-lived."]}, "run_times": ["a search for a fragment's layers with the learned potential PET-MAD (116 atoms): 7,707 s on 16 vCPUs (AMD EPYC).", "anneals by molecular dynamics, and relaxations with a learned potential, and not DFT (108 atoms): 77 s on one shared H100.", "relaxations with a learned potential, and not DFT, 2 runs (108 to 121 atoms): 2 to 3 s each on one shared H100.", "rev-vdW-DF2 relaxation of a slab in our DFT code, 12 runs (108 to 121 atoms): 79 to 716 s each on 16 vCPUs (AMD EPYC, Intel Xeon).", "rev-vdW-DF2 single point on a slab in our DFT code, with a search for lower electronic states, 4 runs (108 to 121 atoms): 22 to 1,550 s each on 16 vCPUs (AMD EPYC, Intel Xeon).", "a search for a fragment's poses with the learned potential PET-MAD (97 atoms): 925 s on 16 vCPUs (Intel Xeon).", "a search for a fragment's poses among spectators with the learned potential PET-MAD (121 atoms): 1,656 s on 16 vCPUs (AMD EPYC).", "r²SCAN+rVV10 single point on a slab in our DFT code, with a search for lower electronic states, 2 runs (108 to 121 atoms): 223 to 893 s each on 16 vCPUs (AMD EPYC, Intel Xeon).", "optB88-vdW single point on a slab in our DFT code, with a search for lower electronic states, 2 runs (108 to 121 atoms): 52 to 62 s each on 16 vCPUs (AMD EPYC).", "RPBE single point on a slab in our DFT code, with a search for lower electronic states, 2 runs (108 to 121 atoms): 73 to 124 s each on 16 vCPUs (Intel Xeon).", "rev-vdW-DF2 force constants of an adsorbate by finite differences in our DFT code, 3 runs (121 atoms): 440 to 1,506 s each on 16 vCPUs (AMD EPYC, Intel Xeon)."]}